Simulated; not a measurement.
{"formula": "BiFeO3", "space_group": "Pnma", "property": "band gap", "method": {"name": "HSE06, without phonons or spin–orbit coupling, but for the values that name the coupling", "program": "dft", "known_error": "In our tests on 44 magnetic insulators of 3d metals, HSE06 missed the measured gap, mostly an edge of absorption, by 0.7 eV on average, and was usually too wide."}, "notes": ["HSE06's band edges were sought on its k-mesh, at points where the ground state's bands lie at or near their edges, and where its own levels pointed to a narrower gap. So a place that symmetry doesn't fix is usually taken from those bands, and is only rough.", "Excitations within a partly filled d shell can absorb light far below this gap.", "That is with the moments along c, and is only an estimate, since a magnet's band edges may be other states in the two methods.", "Coordinates of k are in the reciprocal axes of the conventional cell.", "The remaining notes are on the crystal's structure and ground state.", "A real form can lie above another if it is made at high pressure or temperature. DFT can also misrank two forms, as r²SCAN puts rutile above anatase, and hcp Co above bcc.", "r²SCAN+U can choose the wrong magnetic order, or give one to a crystal that really has none."], "structure": {"cell": {"a": 5.663, "b": 7.81, "c": 5.437}, "sites": [["Bi", "4c", 0.0484, 0.25, 0.4916], ["Fe", "4a", 0, 0, 0], ["O", "4c", 0.4719, 0.25, 0.5961], ["O", "8d", 0.1989, 0.5462, 0.6946]], "relaxed_in": "r²SCAN+U (U = 2.5 eV on Fe)", "starting_structure": "a calculated one from the Materials Project"}, "values": {"band_gap_eV": 2.93, "gap_type": "indirect", "valence_top_at": "near k = (0.39, 0, 0.09)", "conduction_bottom_at": "zone-boundary point k = (0, 0.5, 0.5)", "least_direct_gap_eV": 2.99, "least_direct_gap_at": "zone-boundary point k = (0, 0.5, 0.5)", "band_gap_with_spin_orbit_eV": 2.78, "sizes_of_the_largest_moments_within_atomic_spheres_μB": {"Fe": 4.0}}, "measured": ["Measured on BiFeO3 (R3c): ordered moment 3.8 μB (for Fe, approximate).", "Measured on FeBiO3 (R3c): ordered moment 3.9 μB (for Fe, give or take 0.2, including the spin that spreads onto neighbouring oxygen, at 5 K, by inelastic neutron scattering, on a single crystal)."], "ground_state": {"method": "r²SCAN+U", "program": "dft", "energy_above_hull_meV_per_atom": 23, "band_gap_eV": 2.21, "band_gap_with_spin_orbit_eV": 2.06, "magnetic_order": "antiferromagnetic"}, "notes_on_the_results": {"notes": ["The gap with spin–orbit coupling is HSE06's, less the 0.15 eV that the coupling takes from the gap in r²SCAN+U on this structure.", "The remaining notes are on the crystal's structure and ground state.", "Another structure of this formula, a measured one (COD 2102909) in space group R3c, lies 19 meV per atom below the crystal."]}, "run_times": {"this_property": ["HSE06 single point with band energies (20 atoms, 36 k-points, bands at 7 k-points, spin-polarised): 4.4 min on 16 vCPUs (AMD EPYC)."]}}